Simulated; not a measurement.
{"formula": "TiMn2Rh3", "space_group": "P4/mmm", "property": "plasma frequency and Fermi velocity", "method": {"name": "r²SCAN", "program": "The DFT code and BoltzTraP2 26.3.1", "known_error": "In our tests on 28 metals, its plasma frequencies missed the measured ones by 13% in the median and were mostly too high, most of all in the magnets Fe and FeSn, at 1.7 and 2.6 times the measured."}, "notes": ["BoltzTraP2 interpolated the bands from 144 irreducible k-points. The sums over the Fermi surface are at 300 K, without spin–orbit coupling. The plasma frequency is Drude's, unscreened. All electrons are taken to have one mean free path λ, which isn't calculated. Correlations that make electrons heavier are left out.", "These are the figures of the magnetic order that is given, and can change much with that order.", "The remaining notes are on the crystal's structure and ground state.", "r²SCAN can give a metal moments that are too large, or that the real one lacks, and can choose the wrong order.", "r²SCAN's large moments on Mn made several metals' volumes over 5% too large in our tests."], "structure": {"cell": {"a": 3.086, "c": 9.024}, "sites": [["Ti", "1a", 0, 0, 0], ["Mn", "2g", 0, 0, 0.3381], ["Rh", "1d", 0.5, 0.5, 0.5], ["Rh", "2h", 0.5, 0.5, 0.1603]], "relaxed_in": "r²SCAN", "starting_structure": "a calculated one from the Alexandria database"}, "values": {"plasma_frequency_eV": 2.55, "rms_fermi_velocity_1e5_m_per_s": 3.09, "resistivity_times_mean_free_path_1e-16_ohm_m2": 24.8, "lowest_plasma_frequency_eV": 2.2, "highest_plasma_frequency_eV": 2.71, "resistivity_times_mean_free_path_along_best_axis_1e-16_ohm_m2": 22.0, "resistivity_times_mean_free_path_along_worst_axis_1e-16_ohm_m2": 33.2}, "ground_state": {"method": "r²SCAN", "program": "dft", "energy_above_hull_meV_per_atom": 26, "magnetic_order": "antiferromagnetic"}, "notes_on_the_results": {"notes": ["The plasma frequency is 2.71 eV in the ab plane and 2.20 along c, with a root mean square of 2.55. On their own k-mesh, these sums have 0.38 states per eV and atom at the Fermi level.", "The resistivity times λ is 22.0 × 10⁻¹⁶ Ω m² in the ab plane and 33.2 along c, with a harmonic mean of 24.8.", "The remaining notes are on the crystal's structure and ground state.", "The crystal lies 26 meV per atom above another structure of this formula, one built by analogy with a form of TiRh₃In₂, in space group Cmmm."]}, "run_times": {"this_property": ["r²SCAN single point with band energies, 3 runs (12 atoms, 512 k-points, spin-polarised): from 20 s (bands at 63 k-points) to 47 s (bands at 320 k-points) on 16 vCPUs (AMD EPYC), summing to 94 s.", "BoltzTraP2, band interpolation and Boltzmann transport, 2 runs (12 atoms, 20 bands): 4 s (63 irreducible k-points) and 6 s (144 irreducible k-points) on 4 vCPUs (AMD EPYC).", "Together these used 26 vCPU-minutes."]}}